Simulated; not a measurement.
{"formula": "BaLa2In2O7", "space_group": "P4_2/mnm", "property": "point defect", "of": {"defect": "Y on Ba's site"}, "method": {"name": "HSE06 supercell at one k-point, with the atoms held where r²SCAN left them after a search in PBEsol, and corrected for its size", "program": "VASP 6.6.1, with our DFT code for the band gap and the permittivities, and pydefect 0.10.1 for the correction"}, "notes": ["Charges from +1 to −1 were calculated, in a supercell of 96 atoms whose images lie 8.4 Å apart. There, at one mean-value k-point, away from Γ, VASP relaxed twelve defect structures with PBEsol, and then, with r²SCAN, the best at each charge that the defect held. A relaxation stops, often at its first step in the second functional, once it is predicted to gain under 4 meV more in the first or 8 meV in the second, and that gain is counted. One that runs out of steps may have up to 50 meV left. The size correction (after Kumagai and Oba) uses a static permittivity of 22.", "This Y has its usual valence at a charge of +1, so at −1 the last electrons may be trapped on the host's atoms beside it. Only the nearest neighbours are listed, so longer bonds may be left out.", "The remaining notes are on the crystal's structure and ground state.", "The gap in r²SCAN is typically 20 to 30% too narrow, by our tests."], "caution": "Some of these results are doubtful; see the notes after them.", "structure": {"cell": {"a": 5.942, "c": 20.798}, "sites": [["Ba", "4f", 0.2421, 0.2421, 0], ["La", "8j", 0.2257, 0.2257, 0.1846], ["In", "8j", 0.2424, 0.2424, 0.3989], ["O", "4e", 0, 0, 0.0914], ["O", "4e", 0, 0, 0.3679], ["O", "4g", 0.2969, 0.7031, 0], ["O", "8h", 0, 0.5, 0.1131], ["O", "8j", 0.3136, 0.3136, 0.29]], "relaxed_in": "r²SCAN", "starting_structure": "a measured one from the Crystallography Open Database"}, "values": {"host_band_gap_eV": 4.08, "stable_charges": [1, -1], "transition_levels": [{"charges": "+1/-1", "above_valence_band_eV": 3.9, "below_conduction_band_eV": 0.18}]}, "ground_state": {"method": "r²SCAN", "program": "our DFT code", "energy_above_hull_meV_per_atom": 0, "magnetic_order": "none"}, "notes_on_the_results": {"notes": ["VASP then ran HSE06 on four of the defect's structures and on the perfect cell, with the atoms held. Those are the states that were stable in r²SCAN or might become so, and the hybrid hasn't tested any other charge. The valence-band top is the perfect cell's highest level, moved by r²SCAN's step from its k-point to the true top, and the gap of 4.1 eV is HSE06's by our DFT code.", "As the Fermi level rises through the gap, the defect's charge goes from +1 to −1. (+1/−1) lies 3.90 eV above the valence-band top and 0.18 eV below the conduction-band bottom. It takes more than one electron at once (negative U), and there the charge 0 lies 0.17 eV higher by a hydrogen-like estimate.", "Counting from the valence-band top, the study from r²SCAN's energies, in the same gap, has (+1/−1) at 3.82 eV.", "At a charge of +1, it has 8 O at 2.26 to 3.30 Å, where Ba had 10 O at 2.76 to 3.22 Å (of which 2 O are now 3.57 Å away). At a charge of −1, it has 7 O at 2.09 to 2.65 Å, where Ba had 10 O at 2.76 to 3.22 Å (of which 3 O are now 3.80 to 3.87 Å away), and lies 0.7 Å off the site, and one O atom has moved 1.7 Å towards the defect's site.", "HSE06 often makes so wide a gap too narrow, by a few tenths of an eV or, in the widest, by over 2 eV, so levels may lie further from one edge or both than is given, and one just inside the true gap may be missed."], "on_the_method": {"known_error": "Twenty donors' levels were 0.13 eV from measured ones on average, but the eight deeper than 0.1 eV were 0.3 off and the worst 1.2."}}, "run_times": {"this_property": ["Our DFT code, r²SCAN single point (48 atoms, 16 k-points): 24 s on 4 vCPUs (AMD EPYC).", "Our DFT code, HSE06 single point with band energies (48 atoms, 16 k-points, bands at 1 k-point): 5.1 min on 32 vCPUs (AMD EPYC).", "Our DFT code, r²SCAN single point with band energies (48 atoms, 36 k-points, bands at 4 k-points): 16 s on 16 vCPUs (AMD EPYC).", "Our DFT code, r²SCAN DFPT Γ-point phonons, permittivity and Born charges with their ground state (48 atoms, 16 k-points, further k-points of its own for the field's response): 3.8 min on 16 vCPUs (AMD EPYC).", "pydefect, finite-size charge corrections, 17 runs: 2 to 5 s each on 4 vCPUs, summing to 44 s.", "Its runs, timed or not, include those on the perfect crystal, and the semilocal search for the defect's structures."]}}